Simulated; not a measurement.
{"formula": "LiFePO4", "space_group": "Cmcm", "property": "altermagnetism and spin splitting", "method": {"name": "r²SCAN+U (U = 2.5 eV on Fe)", "program": "dft", "known_error": "Its classing of a given order agreed with a second analysis for all 137 antiferromagnets in our tests, and r²SCAN overstated the largest splitting by 40% in the one metal that we set against photoemission (Yang et al., arXiv:2405.12575)."}, "notes": ["These values belong to the calculated collinear order, which may well not be the real one, and another order would have others.", "A mean splitting is over a k-mesh with points where symmetry allows no splitting, which in our tests made it typically 5% too low, and can hide most of a small one.", "The remaining notes are on the crystal's structure and ground state.", "The measured crystal that matches it was made under high pressure, and may be only metastable at normal pressure.", "A real form can lie above another if it is made at high pressure or temperature. DFT can also misrank two forms, as r²SCAN puts rutile above anatase, and hcp Co above bcc.", "In our tests on oxides, the gap in r²SCAN with a U missed measured ones by 0.5 eV on average, and was about as often too wide as too narrow.", "r²SCAN+U can choose the wrong magnetic order, or give one to a crystal that really has none."], "caution": "The crystal's structure or ground state is in some doubt; see the notes after the results.", "values": {"is_altermagnet": true, "largest_spin_moment_within_a_sphere_μB": 3.46, "wave_type": "d", "mean_splitting_in_the_top_1_eV_of_filled_states_eV": 0.003, "mean_splitting_in_the_bottom_1_eV_of_empty_states_eV": 0.011, "largest_splitting_in_those_filled_states_eV": 0.009, "is_clearly_below_other_sorts_of_order": null, "best_other_order_less_best_altermagnet_meV_per_magnetic_atom": 0.6}, "measured": ["Measured on LiFePO4 (olivine, Pnma): ordered moment 3.93 μB (single crystal, for Fe, 10 K, single-crystal neutron diffraction).", "Measured on LiFePO4 (Pnma): ordered moment 4.09 μB (for Fe).", "Measured on LiFePO4 (olivine, orthorhombic, Pnma): ordered moment 4.09 μB (for Fe, quoted from earlier work)."], "structure": {"cell": {"a": 5.588, "b": 8.252, "c": 6.15}, "sites": [["Li", "4c", 0, 0.3358, 0.25], ["Fe", "4a", 0, 0, 0], ["P", "4c", 0, 0.6494, 0.25], ["O", "8f", 0, 0.2458, 0.5449], ["O", "8g", 0.2217, 0.5349, 0.25]], "relaxed_in": "r²SCAN+U (U = 2.5 eV on Fe)", "starting_structure": "a measured one from the Crystallography Open Database"}, "ground_state": {"method": "r²SCAN+U", "program": "dft", "energy_above_hull_meV_per_atom": 12, "magnetic_order": "antiferromagnetic"}, "notes_on_the_results": {"notes": ["In the calculated order, spins are opposed in all of the Fe–Fe pairs at 3.07 Å. The real crystal's pattern can be another.", "It is an altermagnet, of d-wave type. No translation or inversion takes one spin's atoms to the other's, but a twofold rotation does. So the two spins' bands are split, with a sign that changes across two surfaces through Γ. Of the orders that were searched, the best that isn't an altermagnet lies 0.6 meV per Fe higher. That compares the best order of each sort on the structure and k-points of the search's rougher runs, and so leaves out what each gains by relaxing. An order that alternates from cell to cell is no altermagnet. For each of the 5 distinct ways to double the cell, the one that is most like this order was also run, with no atom moved from this order's own relaxed structure. The lowest of those, which alternates across the (110) planes, lies 0.6 meV per Fe higher. The energy that is given for the best other order counts the lowest of the doubled cells too.", "The splittings leave out spin–orbit coupling, and are between each band and the same band of the other spin at its k-point. The largest splitting found in the top 1 eV of the filled states is 0.009 eV, between −0.07 and −0.06 eV from the valence top, at a point near k = (0.33, 0.5, 0.25). Bands are paired in order of energy, which understates a splitting where they cross. Here k is in the reciprocal axes of the conventional cell.", "The remaining notes are on the crystal's structure and ground state.", "The crystal lies 12 meV per atom above another structure of this formula, a measured one (COD 4001845) in space group Pnma.", "In rougher runs, whose k-points may differ, another magnetic order has nearly the lowest one's energy, and a gap in r²SCAN+U that is about 0.6 eV narrower."]}, "run_times": {"this_property": ["r²SCAN+U single point, 6 runs (spin-polarised): from 12 s (14 atoms, 192 k-points) to 27 s (28 atoms, 96 k-points) on 16 vCPUs (AMD EPYC), summing to 1.9 min."]}}